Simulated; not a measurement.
{"formula": "Ba7PS5", "space_group": "Cmcm", "property": "electric field gradients and quadrupole couplings", "method": {"name": "r²SCAN+rVV10", "program": "dft", "known_error": "In our tests on 74 crystals, none a known magnet or with a U, 83 quadrupole couplings lay typically 10% from the measured ones, but small ones can be far off, and in four salts with nearly degenerate d orbitals Fe's Mössbauer splittings were mostly 1.6 to 3 times too large."}, "notes": ["The gradients are for atoms at rest. Vzz is the tensor's principal value of largest size. A coupling is the size of eQVzz/h, for the isotope's tabulated quadrupole moment Q (Stone, IAEA, INDC(NDS)-0833, 2021). A site's number counts its element's sites in the structure's order.", "The gradients are those of the magnetic state, whose order, uneven filling of the orbitals or slight distortion can give a site a gradient or an asymmetry that the structure's symmetry forbids. Where it makes a site's atoms differ, the largest is given. An NQR line leaves out the hyperfine field of that order, which would split it.", "The remaining notes are on the crystal's structure and ground state.", "r²SCAN+rVV10 can give a metal moments that are too large, or that the real one lacks, and can choose the wrong order."], "caution": "Some of these results are doubtful; see the notes after them.", "structure": {"cell": {"a": 4.517, "b": 14.826, "c": 26.542}, "sites": [["Ba", "4c", 0, 0.4521, 0.25], ["Ba", "8f", 0, 0.0882, 0.6088], ["Ba", "8f", 0, 0.1861, 0.1799], ["Ba", "8f", 0, 0.3632, 0.5359], ["P", "4c", 0, 0.7945, 0.25], ["S", "4a", 0, 0, 0], ["S", "8f", 0, 0.2742, 0.0736], ["S", "8f", 0, 0.4546, 0.6433]], "relaxed_in": "r²SCAN+rVV10", "starting_structure": "a calculated one from the Alexandria database"}, "values": {"sites": {"Ba1": {"Vzz_1e21_V_per_m2": -1.08, "asymmetry": 0.24, "isotope": "137Ba", "quadrupole_coupling_size_MHz": 6.18, "highest_NQR_line_MHz": 3.12}, "Ba2": {"Vzz_1e21_V_per_m2": 9.64, "asymmetry": 0.11, "isotope": "137Ba", "quadrupole_coupling_size_MHz": 55.0, "highest_NQR_line_MHz": 27.6}, "Ba3": {"Vzz_1e21_V_per_m2": 9.12, "asymmetry": 0.24, "isotope": "137Ba", "quadrupole_coupling_size_MHz": 52.0, "highest_NQR_line_MHz": 26.3}, "Ba4": {"Vzz_1e21_V_per_m2": -0.81, "asymmetry": 0.48, "isotope": "137Ba", "quadrupole_coupling_size_MHz": 4.63, "highest_NQR_line_MHz": 2.4}, "P": {"Vzz_1e21_V_per_m2": -3.52, "asymmetry": 0.71}, "S1": {"Vzz_1e21_V_per_m2": 0.55, "asymmetry": 0.12, "Vzz_axis": "towards a neighbouring Ba", "isotope": "33S", "quadrupole_coupling_size_MHz": 0.928, "highest_NQR_line_MHz": 0.465}, "S2": {"Vzz_1e21_V_per_m2": -0.43, "asymmetry": 0.67, "Vzz_axis": "at 52° to its shortest bond (to Ba)", "isotope": "33S", "quadrupole_coupling_size_MHz": 0.726, "highest_NQR_line_MHz": 0.389}, "S3": {"Vzz_1e21_V_per_m2": -0.39, "asymmetry": 0.73, "Vzz_axis": "at 63° to its shortest bond (to Ba)", "isotope": "33S", "quadrupole_coupling_size_MHz": 0.657, "highest_NQR_line_MHz": 0.357}}}, "ground_state": {"method": "r²SCAN+rVV10", "program": "dft", "energy_above_hull_meV_per_atom": 39, "magnetic_order": "ferromagnetic", "kind_of_order_is_decided_in_this_method": false}, "notes_on_the_results": {"notes": ["By Löwdin's projections, S1's p orbital along the axis of Vzz holds 1.60 electrons, and the two across it 1.61 each on average; S2's p orbital along the axis of Vzz holds 1.61 electrons, and the two across it 1.61 each on average; S3's p orbital along the axis of Vzz holds 1.61 electrons, and the two across it 1.61 each on average. These counts move charge from anions to cations, so they compare only between sites with like neighbours, and to about 0.03 electron. In our tests an imbalance of under 0.2 electron followed the gradient poorly.", "At Ba1, Ba2, Ba3, Ba4 and P, a coarser mesh of k-points may change the gradient by up to a quarter, or by 0.04 × 10²¹ V/m² where it is small.", "The remaining notes are on the crystal's structure and ground state.", "The magnetic order is undecided, since a rougher run with opposed spins, which are slight within the atomic spheres, ended near or below parallel spins and wasn't followed up.", "The ground state's Fermi level lies about 0.3 eV above a gap of about 1.0 eV, with 2 electrons between them for every 26 atoms."]}, "run_times": {"this_property": ["r²SCAN+rVV10 single point with electric field gradients, 2 runs (26 atoms, spin-polarised): 91 s (54 k-points) and 2.2 min (160 k-points) on 16 vCPUs (AMD EPYC).", "r²SCAN+rVV10 single point (26 atoms, 96 k-points, spin-polarised): 2.4 min on 16 vCPUs (AMD EPYC).", "Together these used 98 vCPU-minutes."]}}